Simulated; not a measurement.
{"material": "amorphous B₅₄Mg₃₄Si₁₂ oxide", "family": "silicate glasses and oxynitrides", "design": {"base": "B", "second": "Mg", "second_percent": 34, "third": "Si", "third_percent": 12, "fourth": null, "fourth_percent": 0, "nitrogen": 0}, "nominal_atomic_percent": {"B": 22.59, "Mg": 14.23, "O": 58.16, "Si": 5.02}, "method": "One cell of this glass, which learned potentials quenched from the melt and DFT then relaxed. One cell's values scatter about the glass's. Springs kept the hot anions from pairing. So fast a quench leaves more disorder than a real glass has, and the composition may really crystallise or unmix. VASP then calculated the cells in r²SCAN+rVV10 at one k-point, without spin. A cell counts as relaxed if no force is over 0.15 eV/Å. A learned potential proposes how the ions follow a strain or a field, and directions in which it slides are pinned. That can leave one cell's modulus a fifth too high. The moduli are Voigt's averages, an upper bound. Neighbours are counted within 1.32 times the cation's usual distance to its three nearest anions, and their means are over the cations. The mean bond length averages each kind of bond's median. The formation energy is from the elements' crystals and molecules, whose runs had their own cutoff and k-meshes, with no correction. The electrons' responses are plain r²SCAN's. The spectrum is of independent electrons on a finer mesh, with the empty bands raised by HSE06's shift. Tauc's line is fitted where α is 30,000 to 200,000 per cm, and no gap is given where it ends well below the cells' lowest transitions. The index is at 633 nm, from ε∞ in a finite field, with that spectrum's dispersion.", "check_against_measurements": {"summary": "Against measurements on dense films and bulk glasses of oxides and oxynitrides, this method's mean error, and its root-mean-square error in a change, were: density 1% low and 5% (45 cases); Young's modulus 18% low and 21% (29 cases); index 1% high and 3% (34 cases); dielectric constant κ 3% low and 37% (76 cases); Tauc gap 13% low and 23% (31 cases, and 1 with no value). Over amorphous materials of all sorts, they were 1% high and 2% for 50 bond lengths, and 1% high and 13% for 53 coordination numbers. No formation energy or thermal conductivity was compared.", "properties": {"density": {"bar": "met", "least_change_taken_as_resolved": "12%"}, "Young's modulus": {"bar": "missed, with an error in a change of 21% (23% among films), against a bar of 11% and 64% for predicting no change", "least_change_taken_as_resolved": "26%"}, "refractive index": {"bar": "missed, with an error in a change of 4.1% among films, against a bar of 3.5% and 19% for predicting no change", "least_change_taken_as_resolved": "7%"}, "dielectric constant κ": {"bar": "missed, with an error in a change of 37% (45% among films), against a bar of 15% and 90% for predicting no change", "least_change_taken_as_resolved": "57%"}, "Tauc gap": {"bar": "missed, with an error in a change of 23%, against a bar of 9% and 39% for predicting no change", "least_change_taken_as_resolved": "26%"}, "mean bond length": {"bar": "missed, with an error in a change of 2.7% among films, against a bar of 2% and 22% for predicting no change", "least_change_taken_as_resolved": "4%"}, "mean coordination number": {"bar": "missed, with an error in a change of 13% (15% among films), against a bar of 10% and 69% for predicting no change", "least_change_taken_as_resolved": "17%"}}}, "atoms_in_the_cell": {"B": 24, "Mg": 14, "O": 60, "Si": 5}, "density_g_per_cm3": 2.245, "youngs_modulus_gpa": 52.28, "mean_coordination": 3.767, "mean_bond_length_angstrom": 1.677, "formation_energy_ev_per_atom": -2.719, "bulk_modulus_gpa": 31.848, "shear_modulus_gpa": 21.314, "failures": [], "structure_from_the_learned_potential": {"cubic_cell_side_angstrom": 10.786, "positions_angstrom": {"B": [[9.085, 0.705, 10.12], [7.927, 3.953, 8.896], [7.118, 5.776, 10.239], [0.132, 2.441, 9.371], [1.681, 1.197, 5.363], [4.333, 9.919, 2.501], [7.364, 3.471, 0.339], [1.248, 5.492, 6.989], [10.599, 4.695, 5.156], [4.954, 10.236, 7.661], [5.141, 5.91, 8.736], [7.581, 7.194, 4.361], [8.686, 10.149, 1.512], [7.726, 2.702, 2.722], [2.26, 3.555, 5.835], [1.877, 9.665, 9.59], [2.823, 7.411, 4.595], [8.722, 10.308, 4.064], [9.683, 4.139, 2.841], [7.158, 10.06, 8.97], [2.988, 0.233, 0.644], [4.853, 1.68, 6.955], [5.666, 3.316, 3.779], [8.962, 8.77, 8.004]], "Mg": [[3.188, 3.812, 8.611], [9.185, 6.666, 1.753], [4.098, 5.122, 3.949], [10.25, 10.466, 6.205], [4.641, 5.076, 0.269], [0.995, 5.457, 2.252], [2.81, 2.514, 3.085], [7.516, 0.472, 6.882], [5.24, 7.338, 6.367], [6.168, 0.594, 4.337], [0.495, 7.925, 8.52], [1.188, 9.973, 3.899], [6.032, 4.007, 6.644], [2.772, 9.635, 6.61]], "O": [[1.847, 2.294, 6.19], [7.444, 2.65, 1.402], [5.781, 4.274, 4.741], [2.447, 6.816, 3.307], [9.694, 4.751, 1.674], [2.276, 8.571, 4.987], [1.088, 6.228, 8.042], [8.911, 3.091, 3.254], [0.95, 8.859, 10.309], [6.0, 10.708, 8.42], [2.584, 1.453, 1.185], [8.827, 8.821, 1.1], [3.936, 5.513, 9.149], [10.015, 10.06, 4.317], [10.275, 1.357, 9.862], [8.403, 6.835, 3.485], [2.527, 10.71, 10.169], [4.64, 0.011, 3.437], [9.188, 8.138, 9.245], [7.885, 6.744, 0.243], [10.611, 4.691, 3.772], [6.946, 9.215, 10.08], [1.296, 9.491, 2.073], [10.441, 3.17, 8.313], [7.887, 5.26, 9.124], [2.725, 7.559, 0.836], [2.183, 4.431, 6.952], [1.817, 1.162, 4.028], [0.254, 7.065, 1.392], [8.227, 10.436, 2.755], [6.784, 7.546, 5.25], [9.868, 3.75, 5.8], [8.19, 0.353, 9.164], [4.108, 0.497, 7.21], [3.702, 3.394, 10.543], [4.473, 5.935, 2.029], [5.92, 6.41, 9.804], [5.968, 1.546, 6.152], [3.818, 6.717, 5.194], [7.755, 9.357, 7.766], [6.706, 4.668, 0.39], [5.634, 5.774, 7.468], [7.959, 3.476, 7.565], [7.844, 3.031, 9.911], [9.294, 1.319, 6.727], [2.646, 3.908, 4.617], [1.326, 0.033, 5.985], [8.924, 0.362, 0.648], [4.663, 9.016, 7.201], [4.427, 8.537, 2.733], [4.549, 2.892, 7.456], [3.925, 10.245, 1.212], [7.788, 10.546, 5.031], [6.739, 2.361, 3.627], [0.541, 5.642, 5.775], [1.874, 3.8, 1.685], [4.613, 3.258, 2.972], [1.941, 9.313, 8.31], [10.031, 8.84, 7.221], [1.338, 2.868, 9.889]], "Si": [[8.142, 8.25, 10.506], [9.445, 2.859, 7.066], [3.613, 7.271, 2.149], [1.243, 8.294, 1.059], [2.343, 2.908, 0.43]]}}, "structure_relaxed_by_dft": {"cubic_cell_side_angstrom": 10.793, "positions_angstrom": {"B": [[9.085, 0.708, 10.107], [7.946, 3.954, 8.896], [7.128, 5.775, 10.249], [0.127, 2.444, 9.37], [1.685, 1.204, 5.364], [4.343, 9.926, 2.537], [7.382, 3.461, 0.339], [1.255, 5.51, 7.001], [10.613, 4.704, 5.155], [4.942, 10.238, 7.655], [5.134, 5.915, 8.745], [7.587, 7.169, 4.37], [8.688, 10.168, 1.51], [7.742, 2.687, 2.726], [2.272, 3.567, 5.842], [1.874, 9.674, 9.605], [2.823, 7.415, 4.598], [8.729, 10.323, 4.062], [9.695, 4.132, 2.841], [7.153, 10.064, 8.971], [2.995, 0.24, 0.669], [4.849, 1.685, 6.964], [5.668, 3.313, 3.775], [8.962, 8.771, 8.004]], "Mg": [[3.192, 3.821, 8.613], [9.189, 6.665, 1.755], [4.105, 5.123, 3.948], [10.245, 10.468, 6.197], [4.649, 5.073, 0.272], [0.998, 5.466, 2.259], [2.792, 2.537, 3.078], [7.531, 0.484, 6.895], [5.242, 7.345, 6.372], [6.182, 0.602, 4.364], [0.483, 7.945, 8.534], [1.185, 9.987, 3.898], [6.039, 4.015, 6.64], [2.755, 9.639, 6.615]], "O": [[1.867, 2.298, 6.194], [7.471, 2.65, 1.407], [5.792, 4.275, 4.736], [2.453, 6.817, 3.302], [9.695, 4.75, 1.673], [2.269, 8.576, 4.985], [1.089, 6.247, 8.056], [8.928, 3.081, 3.265], [0.946, 8.861, 10.324], [5.991, 10.708, 8.416], [2.576, 1.468, 1.189], [8.833, 8.833, 1.111], [3.925, 5.521, 9.16], [10.026, 10.063, 4.306], [10.283, 1.35, 9.847], [8.407, 6.82, 3.487], [2.535, 10.701, 10.205], [4.65, 10.772, 3.506], [9.193, 8.15, 9.256], [7.893, 6.749, 0.248], [10.631, 4.694, 3.77], [6.95, 9.221, 10.09], [1.329, 9.505, 2.072], [10.439, 3.184, 8.317], [7.902, 5.262, 9.132], [2.729, 7.563, 0.834], [2.193, 4.443, 6.958], [1.82, 1.173, 4.025], [0.253, 7.075, 1.41], [8.231, 10.469, 2.754], [6.793, 7.513, 5.266], [9.877, 3.76, 5.798], [8.182, 0.361, 9.151], [4.1, 0.5, 7.206], [3.706, 3.394, 10.538], [4.485, 5.935, 2.031], [5.919, 6.4, 9.82], [5.975, 1.542, 6.168], [3.82, 6.718, 5.195], [7.749, 9.354, 7.765], [6.717, 4.659, 0.39], [5.63, 5.776, 7.474], [7.964, 3.478, 7.561], [7.874, 3.029, 9.915], [9.314, 1.323, 6.726], [2.643, 3.922, 4.616], [1.318, 0.035, 5.978], [8.923, 0.359, 0.627], [4.642, 9.017, 7.199], [4.431, 8.536, 2.732], [4.55, 2.904, 7.46], [3.945, 10.284, 1.251], [7.805, 10.553, 5.046], [6.741, 2.351, 3.623], [0.545, 5.648, 5.786], [1.882, 3.824, 1.676], [4.607, 3.258, 2.976], [1.923, 9.336, 8.317], [10.035, 8.848, 7.222], [1.333, 2.874, 9.894]], "Si": [[8.148, 8.258, 10.522], [9.454, 2.868, 7.059], [3.621, 7.273, 2.146], [1.247, 8.298, 1.064], [2.344, 2.918, 0.421]]}}, "run_times": ["melt and quench on the learned potential PET-MAD-S 1.6 (with VASP's single points, to correct its pressure), 6 runs (98 to 103 atoms): 4,554 to 5,441 s each on 4 vCPUs (AMD EPYC).", "r²SCAN+rVV10 relaxation in VASP, 6 runs (98 to 103 atoms): 169 to 595 s each on 16 vCPUs (AMD EPYC, Intel Xeon).", "r²SCAN response to a field in VASP, 4 runs (98 atoms): 343 to 894 s each on 16 vCPUs (AMD EPYC, Intel Xeon).", "r²SCAN+rVV10 force constants in VASP, 4 runs (98 atoms): 319 to 505 s each on 16 vCPUs (AMD EPYC, Intel Xeon).", "r²SCAN+rVV10 elastic constants in VASP, 5 runs (98 to 103 atoms): 552 to 757 s each on 16 vCPUs (AMD EPYC, Intel Xeon).", "HSE06 levels in VASP, 4 runs (98 atoms): 77 to 117 s each on 16 vCPUs (AMD EPYC, Intel Xeon).", "r²SCAN optical spectrum in VASP, 4 runs (98 atoms): 221 to 374 s each on 16 vCPUs (AMD EPYC, Intel Xeon).", "r²SCAN+rVV10 elastic constants in VASP, with no result: 684 s on 16 vCPUs (AMD EPYC)."]}